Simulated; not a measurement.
{"formula": "Cs2AgBiCl6", "space_group": "Fm-3m", "property": "relaxed structure and ground state", "method": {"name": "r²SCAN", "program": "VASP 6.6.1", "in_general": "The crystal is relaxed with density functional theory in VASP, a plane-wave PAW code, using r²SCAN, a meta-GGA functional, with spin. DFT starts from a learned potential's guess (PET-MAD or PET-OMat) where that lies near the starting structure, and from the starting structure too where the guess goes far. A few collinear magnetic orders are tried wherever a moment survives, and the relaxation keeps the starting symmetry unless such an order lowers it. All this is at 0 K, for perfectly ordered crystals, without zero-point energy, spin–orbit coupling, a Hubbard U or long-range dispersion forces. VASP gives the energies, forces and stresses, and our own optimiser moves the atoms and the cell, with the stress corrected for the finite cutoff.", "caveats": ["Spin–orbit coupling, which is left out, may narrow this gap. In our tests on 266 insulators with bismuth, pooled over methods from PBE and r²SCAN to hybrids and G₀W₀, it took 0.45 eV off the gap in the median, and up to 1.7."]}, "structure": {"cell": {"a": 10.813}, "sites": [["Cs", "8c", 0.25, 0.25, 0.25], ["Ag", "4a", 0, 0, 0], ["Bi", "4b", 0.5, 0.5, 0.5], ["Cl", "24e", 0.2495, 0, 0]], "relaxed_in": "r²SCAN", "starting_structure": "a measured one from the Crystallography Open Database", "before_relaxation": {"space_group": "Fm-3m", "cell": {"a": 10.793}, "sites": [["Cs", "8c", 0.25, 0.25, 0.25], ["Ag", "4a", 0, 0, 0], ["Bi", "4b", 0.5, 0.5, 0.5], ["Cl", "24e", 0.2522, 0, 0]]}}, "values": {"volume_Å3_per_atom": 31.6, "density_g_per_cm3": 4.18, "formation_energy_eV_per_atom": -1.585, "cohesive_energy_eV_per_atom": 3.0, "band_gap_eV": 2.21, "least_direct_gap_eV": 3.19, "magnetic_order": "none"}, "measured": ["Measured at an unlisted temperature: a = 10.793 Å (Gao et al., RSC Advances, 2024; COD 7249637). The relaxed volume is 0.6% larger. In the measured cell, the relaxed fractional coordinates put every atom within 0.03 Å of its measured place."], "notes_on_the_results": {"notes": ["Relaxed Cs₂AgBiCl₆: space group Fm-3m, 10 atoms in the primitive cell, 31.60 Å³ per atom, 4.18 g/cm³", "Neighbours: Cs has 12 Cl at 3.82 Å [CsCl₁₂ cuboctahedron]. Ag has 6 Cl at 2.70 Å [AgCl₆ octahedron]. Bi has 6 Cl at 2.71 Å [BiCl₆ octahedron]. Cl has 1 Ag at 2.70 Å, 1 Bi at 2.71 Å (Ag–Cl–Bi 180°) and 4 Cs at 3.82 Å.", "Formation energy: −1.585 eV per atom, from bcc Cs (space group Im-3m), fcc Ag (space group Fm-3m), rhombohedral Bi (space group R-3m) and Cl₂ molecules.", "Magnetism: no moments survive from a start with parallel spins.", "Band gap (r²SCAN): 2.21 eV, indirect, from X to L. The least direct gap is 3.19 eV, at a point near k = (0.76, 0.5, 0.24). Spin–orbit coupling, which is left out, may narrow this gap. In our tests on 266 insulators with bismuth, pooled over methods from PBE and r²SCAN to hybrids and G₀W₀, it took 0.45 eV off the gap in the median, and up to 1.7. Here k is in the reciprocal axes of the conventional cell."]}, "run_times": {"this_calculation": ["VASP, r²SCAN single point, 2 runs (10 atoms): 59 s (16 k-points, spin-polarised, light settings) and 86 s (4×4×4 k-mesh) on 4 vCPUs (AMD EPYC).", "The learned potential PET-OMat, finite-difference Hessian to precondition DFT's relaxation (10 atoms): 9 s on 4 vCPUs (AMD EPYC).", "VASP, r²SCAN relaxation (10 atoms, 16 k-points, 3 steps): 2.1 min on 4 vCPUs (AMD EPYC).", "VASP, r²SCAN single point with band energies (10 atoms, 3×3×3 k-mesh, bands at 49 k-points): 5.1 min on 4 vCPUs (AMD EPYC).", "Together these used 39 vCPU-minutes."]}}